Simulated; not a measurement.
{"formula": "HfNiSn", "space_group": "F-43m", "property": "piezoelectric response", "method": {"name": "r²SCAN, from the Berry phases and stresses of strained cells, the Born charges and the vibrations at Γ, at 0 K", "program": "dft", "known_error": "In our tests of r²SCAN on three crystals like wurtzite, d₃₃ was 2 to 20% from the measured one, and a soft crystal's coefficients, or those whose electrons' and atoms' parts largely cancel, can be much further off."}, "notes": ["The coefficients are the independent ones of one domain, in Voigt's notation, with x along a and y in the plane of a and b. e is for a held strain, and d for a free crystal. Both change sign in the inverted crystal.", "The values leave out spin–orbit coupling.", "The remaining notes are on the crystal's structure and ground state.", "In an intermetallic compound, boride, carbide or silicide of a transition metal, the gap in r²SCAN can be too wide as well as too narrow."], "caution": "Some of these results are doubtful; see the notes after them.", "structure": {"cell": {"a": 6.077}, "sites": [["Hf", "4a", 0, 0, 0], ["Ni", "4c", 0.25, 0.25, 0.25], ["Sn", "4b", 0.5, 0.5, 0.5]], "relaxed_in": "r²SCAN", "starting_structure": "a calculated one from the Materials Project"}, "values": {"largest_longitudinal_e_C_per_m2": 0.07, "largest_longitudinal_d_pC_per_N": 0.4, "largest_shear_d_pC_per_N": 0.8, "size_of_hydrostatic_d_pC_per_N": 0.0, "largest_longitudinal_g_mV_m_per_N": 2.2, "largest_thickness_coupling_k2_percent": 0.0, "largest_shear_thickness_coupling_k2_percent": 0.0, "largest_clamped_film_e31f_C_per_m2": 0.07, "largest_harvesting_figure_GPa": 0.02, "e_C_per_m2": {"e14": -0.06}, "d_pC_per_N": {"d14": -0.8}, "elastic_constants_GPa": {"C11": 266, "C12": 75.2, "C44": 81.3}}, "ground_state": {"method": "r²SCAN", "program": "dft", "energy_above_hull_meV_per_atom": 0, "magnetic_order": "none"}, "notes_on_the_results": {"notes": ["The longitudinal e is largest in size along [111], at −0.07 C/m². Of that, −0.04 comes from the electrons with the atoms held, and −0.03 from the atoms' shifts.", "A plate's most nearly longitudinal thickness vibration has a coupling k² of under 0.1%, however the plate is cut. A shear thickness vibration's k² is under 0.1% in any cut.", "In a film that its substrate holds in the plane, the transverse coefficient e₃₁,f, which is the charge on its faces for a stretch in the plane, is up to 0.07 C/m² in size, with the film's normal along (x, y, z) = (0.40, 0.40, 0.83). With that normal, e₃₁,f is +0.07 C/m² for a stretch along (x, y, z) = (0.71, −0.71, 0.00), against +0.02 for one across that. Of the +0.07, +0.04 comes from the electrons with the atoms held, and +0.03 from the atoms' shifts. The harvesting figure e₃₁,f²/ε is under 0.1 GPa.", "In size, the largest longitudinal d is 0.4 pC/N, along [111]. The largest voltage coefficient g of a plate with electrodes on its faces, which is d over the free crystal's permittivity, both along its normal, is 2.2 mV m/N, along [111]. The largest shear coefficient of any cut is 0.8 pC/N in size, with the field along [001], and the shear in the plane normal to the field. The crystal isn't polar, so an equal pressure on all sides gives no polarisation.", "No total e here reaches 0.1 C/m², and two programs' values can differ by 0.02 C/m², so e and the figures that follow from it are rough.", "The remaining notes are on the crystal's structure and ground state.", "Learned potentials relaxed some other structures of this formula and put them higher, and DFT didn't calculate them, so one may still be lower."]}, "run_times": {"this_property": ["r²SCAN DFPT Γ-point phonons, permittivity and Born charges with their ground state (3 atoms, 7×7×7 k-mesh, further k-points of its own for the field's response): 38 s on 4 vCPUs (Intel Xeon Platinum 8259CL).", "r²SCAN single point with Berry-phase polarisation, 3 runs (3 atoms, 8×8×8 k-mesh): 6 to 10 s each on 4 vCPUs (AMD EPYC), summing to 26 s.", "Together these used 4.3 vCPU-minutes."]}}